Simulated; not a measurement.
{"formula": "Ca2NiCu", "space_group": "Amm2", "property": "plasma frequency and Fermi velocity", "method": {"name": "r²SCAN", "program": "The DFT code and BoltzTraP2 26.3.1", "known_error": "In our tests on 28 metals, its plasma frequencies missed the measured ones by 13% in the median and were mostly too high, most of all in the magnets Fe and FeSn, at 1.7 and 2.6 times the measured."}, "notes": ["BoltzTraP2 interpolated the bands from 375 irreducible k-points. The sums over the Fermi surface are at 300 K, without spin–orbit coupling. The plasma frequency is Drude's, unscreened. All electrons are taken to have one mean free path λ, which isn't calculated. Correlations that make electrons heavier are left out."], "structure": {"cell": {"a": 4.098, "b": 4.137, "c": 10.613}, "sites": [["Ca", "2a", 0, 0, 0], ["Ca", "2b", 0.5, 0, 0.2831], ["Ni", "2a", 0, 0, 0.6963], ["Cu", "2b", 0.5, 0, 0.5855]], "relaxed_in": "r²SCAN", "starting_structure": "a calculated one from the Alexandria database"}, "values": {"plasma_frequency_eV": 3.86, "rms_fermi_velocity_1e5_m_per_s": 5.64, "resistivity_times_mean_free_path_1e-16_ohm_m2": 19.6, "lowest_plasma_frequency_eV": 2.8, "highest_plasma_frequency_eV": 4.94, "resistivity_times_mean_free_path_along_best_axis_1e-16_ohm_m2": 12.2, "resistivity_times_mean_free_path_along_worst_axis_1e-16_ohm_m2": 36.4}, "ground_state": {"method": "r²SCAN", "program": "dft", "energy_above_hull_meV_per_atom": 30, "magnetic_order": "none"}, "notes_on_the_results": {"notes": ["The plasma frequency is 4.94 eV along a, 3.54 along b and 2.80 along c, with a root mean square of 3.86. On their own k-mesh, these sums have 0.40 states per eV and atom at the Fermi level.", "The resistivity times λ is 12.2 × 10⁻¹⁶ Ω m² along a, 22.6 along b and 36.4 along c, with a harmonic mean of 19.6."]}, "run_times": {"this_property": ["r²SCAN single point with band energies, 3 runs (4 atoms, 480 k-points): from 17 s (bands at 156 k-points) to 45 s (bands at 320 k-points) on 4 vCPUs (Intel Xeon), summing to 85 s.", "BoltzTraP2, band interpolation and Boltzmann transport, 2 runs (4 atoms, 3 bands): 5 s (156 irreducible k-points) and 5 s (375 irreducible k-points) on 4 vCPUs (Intel Xeon).", "Together these used 6.3 vCPU-minutes."]}}